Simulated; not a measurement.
{"formula": "Zr2TiNbO", "space_group": "P4/mmm", "property": "electric field gradients and quadrupole couplings", "method": {"name": "r²SCAN", "program": "dft", "known_error": "In our tests on 74 crystals, none a known magnet or with a U, 83 quadrupole couplings lay typically 10% from the measured ones, but small ones can be far off, and in four salts with nearly degenerate d orbitals Fe's Mössbauer splittings were mostly 1.6 to 3 times too large."}, "notes": ["The gradients are for atoms at rest. Vzz is the tensor's principal value of largest size. A coupling is the size of eQVzz/h, for the isotope's tabulated quadrupole moment Q (Stone, IAEA, INDC(NDS)-0833, 2021).", "The gradients are those of the magnetic state, whose order, uneven filling of the orbitals or slight distortion can give a site a gradient or an asymmetry that the structure's symmetry forbids. Where it makes a site's atoms differ, the largest is given. An NQR line leaves out the hyperfine field of that order, which would split it."], "caution": "Some of these results are doubtful; see the notes after them.", "values": {"sites": {"Zr": {"Vzz_1e21_V_per_m2": 3.25, "asymmetry": 0.66, "isotope": "91Zr", "quadrupole_coupling_size_MHz": 13.8, "highest_NQR_line_MHz": 3.88}, "Ti": {"Vzz_1e21_V_per_m2": -3.32, "asymmetry": 0.0, "isotope": "49Ti", "quadrupole_coupling_size_MHz": 19.8, "highest_NQR_line_MHz": 4.25}, "Nb": {"Vzz_1e21_V_per_m2": 1.79, "asymmetry": 0.0, "Vzz_axis": "along c", "isotope": "93Nb", "quadrupole_coupling_size_MHz": 13.9, "highest_NQR_line_MHz": 2.31}, "O": {"Vzz_1e21_V_per_m2": -2.17, "asymmetry": 0.0, "isotope": "17O", "quadrupole_coupling_size_MHz": 1.34, "highest_NQR_line_MHz": 0.403}}}, "structure": {"cell": {"a": 4.595, "c": 3.974}, "sites": [["Zr", "2e", 0, 0.5, 0.5], ["Ti", "1a", 0, 0, 0], ["Nb", "1c", 0.5, 0.5, 0], ["O", "1b", 0, 0, 0.5]], "relaxed_in": "r²SCAN", "starting_structure": "a calculated one from the Alexandria database"}, "ground_state": {"method": "r²SCAN", "program": "dft", "energy_above_hull_meV_per_atom": 79, "magnetic_order": "ferrimagnetic"}, "notes_on_the_results": {"notes": ["At Nb, a coarser mesh of k-points changes the gradient by 13%.", "By Löwdin's projections, Nb's d orbitals hold 4.42 electrons, and dxy + dx²−y² − (dxz + dyz)/2 − dz² is −0.05, with z along the axis of Vzz. These counts move charge from anions to cations, so they compare only between sites with like neighbours, and to about 0.03 electron. A positive imbalance makes Vzz more positive, but uneven p orbitals, which aren't counted, often outweigh it.", "At Zr, Ti and O, a coarser mesh of k-points may change the gradient by up to a quarter, or by 0.04 × 10²¹ V/m² where it is small.", "The remaining notes are on the crystal's structure and ground state.", "DFT often gives a metal weak moments that the real one lacks, so this one's may not be real."]}, "run_times": {"this_property": ["r²SCAN single point with electric field gradients (5 atoms, 4,536 k-points, spin-polarised): 47 s on 16 vCPUs (AMD EPYC).", "r²SCAN single point with electric field gradients (5 atoms, 2,156 k-points, spin-polarised): 63 s on 4 vCPUs (AMD EPYC).", "r²SCAN single point (5 atoms, 1,024 k-points, spin-polarised): 44 s on 4 vCPUs (AMD EPYC).", "Together these used 20 vCPU-minutes."]}}